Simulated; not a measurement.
{"formula": "Ni4Zn3In", "space_group": "R-3m", "property": "Bader charges", "method": {"name": "r²SCAN, with Bader's analysis of the density", "program": "our DFT code", "known_error": "In our tests on over 100 crystals, our DFT code's and VASP's mean charges of an element differed by 0.01 e in the median, and by about 0.3 e at most, in perchlorates, where our DFT code's match a calculation with all the electrons."}, "notes": ["Sites are numbered by element in the order of the structure's list, and are given only where an element's atoms differ by 0.05 e or more.", "A Bader charge is not an oxidation state: in a salt it's usually smaller, and in an alloy it also counts how the atoms share the space.", "Our own script averages the atoms' charges, and gives any maximum of the density on a bond between two like atoms of a non-metal or metalloid to those atoms.", "Electrons between the atoms, as in an electride, count as an atom's unless the density has a maximum there."], "structure": {"cell": {"a": 4.116, "c": 20.447}, "sites": [["Ni", "6c", 0, 0, 0.1186], ["Ni", "6c", 0, 0, 0.3725], ["Zn", "3a", 0, 0, 0], ["Zn", "6c", 0, 0, 0.2525], ["In", "3b", 0, 0, 0.5]], "relaxed_in": "r²SCAN", "starting_structure": "a calculated one from the Alexandria database"}, "values": {"mean_charges_e": {"Ni": -0.27, "Zn": 0.23, "In": 0.39}, "charges_of_unlike_sites_e": {"Ni1": -0.3, "Ni2": -0.24}, "mean_basin_volumes_Å3": {"Ni": 12.5, "Zn": 11.6, "In": 15.1}}, "ground_state": {"method": "r²SCAN", "program": "our DFT code", "energy_above_hull_meV_per_atom": 62, "magnetic_order": "none"}, "run_times": {"this_property": ["Our DFT code, r²SCAN single point with Bader charges (8 atoms, 864 k-points): 30 s on 4 vCPUs (AMD EPYC)."]}}